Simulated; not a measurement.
{"formula": "Cd2ZnSe2S", "space_group": "Cmc2_1", "property": "point defect", "of": {"defect": "Cd vacancy"}, "method": {"name": "HSE06 supercell at one k-point, with the atoms held where r²SCAN+rVV10 left them after a search in PBEsol, and corrected for its size", "program": "VASP 6.6.1, with our DFT code for the band gap and the permittivities, and pydefect 0.10.1 for the correction", "known_error": "This sort of defect wasn't checked systematically, but donors' levels deeper than 0.1 eV were 0.3 eV from measured ones on average, and anion vacancies' 0.5 eV; it binds localised holes less deeply than our study in r²SCAN, by up to 2 eV in the widest gaps."}, "notes": ["Charges from +4 to −2 were calculated, in a supercell of 48 atoms whose images lie 9.8 Å apart. There, at one mean-value k-point, away from Γ, VASP relaxed 45 defect structures with PBEsol, and then, with r²SCAN+rVV10, the best at each charge that the defect held. A relaxation stops, often at its first step in the second functional, once it is predicted to gain under 4 meV more in the first or 8 meV in the second, and that gain is counted. One that runs out of steps may have up to 50 meV left. The size correction (after Kumagai and Oba) uses a static permittivity of 9.2 to 9.8 by axis.", "At a charge of 0 or above, the vacancy's holes can bond the anions around it in many ways. So further starting structures brought those anions together, or moved one towards the empty site. The most promising new structures, if any, were also relaxed in r²SCAN+rVV10, and count where it finds them clearly lower. A still lower one isn't ruled out.", "The remaining notes are on the crystal's structure and ground state.", "The gap in r²SCAN+rVV10 is typically 20 to 30% too narrow, by our tests."], "caution": "Some of these results are doubtful; see the notes after them.", "structure": {"cell": {"a": 12.505, "b": 7.166, "c": 6.708}, "sites": [["Cd", "8b", 0.1588, 0.1754, 0], ["Zn", "4a", 0, 0.3515, 0.4833], ["Se", "8b", 0.1557, 0.1793, 0.6059], ["S", "4a", 0, 0.3563, 0.1348]], "relaxed_in": "r²SCAN+rVV10", "starting_structure": "a calculated one from the Alexandria database"}, "values": {"host_band_gap_eV": 2.03, "stable_charges": [2, 0, -2], "further_charges_may_be_stable": true, "transition_levels": [{"charges": "+2/0", "above_valence_band_eV": 0.55, "below_conduction_band_eV": 1.47}, {"charges": "0/-2", "above_valence_band_eV": 0.89, "below_conduction_band_eV": 1.14}]}, "ground_state": {"method": "r²SCAN+rVV10", "program": "our DFT code", "energy_above_hull_meV_per_atom": 22, "magnetic_order": "none"}, "notes_on_the_results": {"notes": ["VASP then ran HSE06 on five of the defect's structures and on the perfect cell, with the atoms held. Those are the states that were stable in r²SCAN or might become so, and the hybrid hasn't tested any other charge. The valence-band top is the perfect cell's highest level, moved by r²SCAN's step from its k-point to the true top, and the gap of 2.0 eV is HSE06's by our DFT code.", "As the Fermi level rises through the gap, the defect's charge goes from +2 to 0, then −2. (+2/0) lies 0.55 eV above the valence-band top and 1.47 eV below the conduction-band bottom. It takes more than one electron at once, and there the charge +1 lies at most 0.55 eV higher (which is what a free hole adds to the charge of 0), so the size of any negative U isn't known. (0/−2) lies 0.89 eV above the valence-band top and 1.14 eV below the conduction-band bottom. It takes more than one electron at once (negative U), and there the charge −1 lies 0.12 eV higher.", "Counting from the valence-band top, the study from r²SCAN+rVV10's energies, in the same gap, has (+2/0) at 0.44 eV; (0/−1) unsettled at 0.44 eV; (−1/−2) at 0.99 eV. That study's energy at a charge of −1 isn't plain r²SCAN's, whose self-interaction tends to spread a carrier. The trapped hole's energy is taken from its orbital, as calculated in the same structure without that carrier.", "At a charge of −2, its nearest S (at first 2.54 Å away) moves about 0.1 Å inwards, and its 3 nearest Se (at first 2.64 Å away) move about 0.25 Å inwards. At a charge of 0, one Se atom nearby moves 1.1 Å towards the site, and then has 1 Se at 2.41 Å and 2 Cd at 2.69 to 2.72 Å, while one other Se atom moves 0.8 Å towards the site. At a charge of +2, one Se atom nearby moves 3.2 Å, into the empty site, and then has 2 Se at 2.50 to 2.54 Å and 1 S at 2.58 Å.", "With self-interaction taken out, the study in r²SCAN traps a hole 0.99 eV from the valence-band top, at a charge of −1. Methods can differ by half an eV or more on such a carrier, even on one structure.", "At a charge of +2 it has in effect become Se on Cd's site beside a vacancy of Se. No barrier to that change was calculated, so a plain vacancy may persist, with other levels. Only the nearest neighbours are listed, so longer bonds may be left out."]}, "run_times": {"this_property": ["Our DFT code, r²SCAN single point, 2 runs (12 atoms): 9 s (36 k-points) and 20 s (128 k-points) on 4 vCPUs (AMD EPYC).", "Our DFT code, r²SCAN single point with band energies, 3 runs (12 atoms, 36 k-points): from 10 s (bands at 4 k-points) to 27 s (bands at 57 k-points) on 4 vCPUs (AMD EPYC), summing to 47 s.", "Our DFT code, HSE06 single point (12 atoms, 36 k-points): 69 s on 16 vCPUs (AMD EPYC).", "Our DFT code, r²SCAN single point with band energies (12 atoms, 64 k-points, bands at 4 k-points): 20 s on 4 vCPUs (AMD EPYC).", "Our DFT code, r²SCAN DFPT Γ-point phonons, permittivity and Born charges with their ground state (12 atoms, 72 k-points, 6×6×6 k-mesh for the density and further k-points of its own for the field's response): 2.7 min on 16 vCPUs (AMD EPYC).", "pydefect, finite-size charge corrections, 52 runs: 2 to 4 s each on 4 vCPUs, summing to 2.0 min.", "Its runs, timed or not, include those on the perfect crystal, and the semilocal search for the defect's structures."]}}